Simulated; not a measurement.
{"formula": "MgCo2S4", "space_group": "Fd-3m", "property": "dielectric response", "method": {"name": "r²SCAN perturbation theory, at 0 K", "program": "dft", "known_error": "In our tests against measurements, in r²SCAN, electronic permittivities over 5, in transition metals' compounds, were typically 16% too high (12 crystals), and static ones under 20 in those compounds were 13% off (10, mostly measured at room temperature)."}, "notes": ["In our tests on crystals that have gaps under 1.5 eV and no Pb or Bi, the electronic permittivity was up to 40% off.", "The indices and the reflectance, at normal incidence, hold well below the gap and above the vibrations, and the polarisability is by Clausius and Mossotti's relation.", "Tensors have x along a and y in the plane of a and b, and a Born tensor is that of the atom at its site's listed position, with a row for each direction of the field.", "The listed frequencies are harmonic, at Γ and transverse, with each degenerate set given once. Stability away from Γ wasn't calculated.", "The remaining notes are on the crystal's structure and ground state.", "The gap in r²SCAN is typically 20 to 30% too narrow, by our tests."], "caution": "Some of these results are doubtful; see the notes after them.", "structure": {"origin_choice": 2, "cell": {"a": 9.758}, "sites": [["Mg", "8a", 0.125, 0.125, 0.125], ["Co", "16d", 0.5, 0.5, 0.5], ["S", "32e", 0.2674, 0.2674, 0.2674]], "relaxed_in": "r²SCAN", "starting_structure": "a calculated one from the Materials Project"}, "values": {"static_permittivity": 12.0, "electronic_permittivity": 10.7, "ionic_permittivity": 1.28, "refractive_index": 3.27, "principal_refractive_indices": [3.27, 3.27, 3.27], "birefringence": 0.0, "reflectance_below_the_gap": 0.283, "electronic_polarisability_Å3_per_formula_unit": 21.2, "static_permittivity_tensor": [[12.0, 0, 0], [0, 12.0, 0], [0, 0, 12.0]], "electronic_permittivity_tensor": [[10.7, 0, 0], [0, 10.7, 0], [0, 0, 10.7]], "born_charges_e": [{"site": "Mg", "mean": 1.91}, {"site": "Co", "mean": 0.71, "tensor": [[0.71, 0.65, 0.65], [0.65, 0.71, 0.65], [0.65, 0.65, 0.71]]}, {"site": "S", "mean": -0.83, "tensor": [[-0.83, 0.16, 0.16], [0.16, -0.83, 0.16], [0.16, 0.16, -0.83]]}], "infrared_active_frequencies_cm-1": [189, 300, 345, 409], "permittivity_that_each_adds": [0.4, 0.34, 0.29, 0.26], "other_optical_frequencies_cm-1": [150, 190, 242, 258, 272, 304, 321, 322, 335, 386, 414, 418], "highest_polar_longitudinal_frequency_cm-1": 415}, "ground_state": {"method": "r²SCAN", "program": "dft", "energy_above_hull_meV_per_atom": 71, "magnetic_order": "none"}, "notes_on_the_results": {"notes": ["The k-mesh may be coarse for the vibrations. It wasn't refined further, since a small error in their forces would change the static permittivity by under 4%.", "The least direct gap is only 1.31 eV in r²SCAN, whose gaps are usually too narrow, so the electronic permittivity and the figures that grow with it may be too large. In our tests r²SCAN's ε∞ was 7% above measurement in GaAs, but 29% in Cu₂O, whose band edge has d states.", "Of the 1.28 that the ions add to the mean permittivity, 0.40 comes from the vibration at 189 cm⁻¹ (kinetic energy 35% Mg, 33% S and 31% Co), 0.34 from that at 300 cm⁻¹ (68% Co and 31% Mg) and 0.29 from that at 345 cm⁻¹ (55% S and 44% Co). The polar vibrations' mean frequency, weighted by what each adds and taken over inverse squares, is 260 cm⁻¹.", "The lowest optical vibration's kinetic energy is 52% Co and 48% S, and the highest one's 100% S.", "The structure's symmetry forbids piezoelectricity."]}, "run_times": {"this_property": ["r²SCAN DFPT Γ-point phonons, permittivity and Born charges with their ground state (14 atoms, 5×5×5 k-mesh, further k-points of its own for the field's response): 49 s on 16 vCPUs (Intel Xeon)."]}}